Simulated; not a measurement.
{"material": "amorphous SiO₂/largely crystalline HfO₂ with an oxide layer of 75% Sn and 25% Sr", "family": "dipole layers between amorphous silica and largely crystalline hafnia", "design": {"dopant": "Sr", "codopant": "Sn", "share": 75}, "added_cations_1e14_per_cm2": {"Sn": 5.44, "Sr": 1.81}, "method": "Learned potentials made this structure. NEP89 quenched the two films, and PET-MAD relaxed them, and then, with every mass set to 25 u, melted the middle of the stack at 5000 K, held it at 3200 K for 4.5 ps, cooled it to 1400 K in 9 ps and then to 100 K, and relaxed it. r²SCAN at 500 eV (PAW, Γ point, dipole correction) then relaxed it for up to 12 steps, towards 0.12 eV/Å. Atoms tagged 0 stayed where the potentials put them, and those tagged 2 moved as one body. The undoped stacks' and crystalline oxides' values were calculated beforehand in the DFT code, with the same PAW files. A threshold shift is the vacuum step of a blank, which is the same stack with a layer of HfO₂, less this stack's.", "check_against_measurements": "This method missed its check: for six elements, differences between mean shifts were 0.32 V off, where 0.25 was allowed and predicting no change gives 0.44. That supports a large change's direction, and not its size. The other quantities are unchecked. No measured shift was compared for Sn. Measured with Sr alone, in other stacks: the most negative of five caps of unknown dose (Kirsch et al., Applied Physics Letters, 2008), whose shifts were 0.25 to 0.6 V in size (Sivasubramani et al., VLSI Symposium 2007).", "limits": "There is no silicon channel, gate metal or fixed charge, and the layer was put at the interface by hand. The potentials have no explicit long-range electrostatics. PET-MAD's energies favour large dipoles more than r²SCAN's do, so it probably exaggerates differences between layers. The slab's free faces can set its gap. The melt's height is fixed by an assumed volume for each oxide, which the added thickness mostly repeats.", "note": "This is one small glass. Its step scatters from glass to glass by 0.6 to 1.2 V, depending on the layer, so only the mean of many is a prediction. A state's shares are as the DFT code divides it among the atoms, and another division would give other shares.", "zero_of_the_shifts": "The blank only adds HfO₂ to HfO₂, which should shift nothing, yet its vacuum step lies 0.26 ± 0.05 V from that of the stack with no layer, for an unknown cause. So the zero of these shifts is unsure by about that much, and those from the blank were mostly more negative than the measured ones.", "threshold_shift_of_all_cells_V": {"mean": -0.288, "standard_error": 0.073, "cells": 123, "mean_from_the_stack_with_no_layer": -0.022}, "r2SCAN": {"vacuum_step_hafnia_less_silica_eV": -1.236, "slab_gap_eV": 2.174, "highest_filled_state_shares": {"Si": 0.04, "O": 0.94, "Hf": 0.0, "Sn": 0.0, "Sr": 0.01}, "lowest_empty_state_shares": {"Si": 0.01, "O": 0.58, "Hf": 0.05, "Sn": 0.36, "Sr": 0.0}, "threshold_shift_V": -0.786, "largest_force_left_eV_per_angstrom": 1.294, "dopants": {"Sn": {"effective_coordination_number": 4.6, "oxygen_bond_angstrom": 2.011, "share_of_its_oxygens_on_Si": 0.05, "share_of_its_oxygens_on_Hf": 0.71}, "Sr": {"effective_coordination_number": 6.32, "oxygen_bond_angstrom": 2.488, "share_of_its_oxygens_on_Si": 0.2, "share_of_its_oxygens_on_Hf": 0.8}}, "Si_O_Si_bridges": 46, "oxygens_on_one_Si": 4, "O_O_bonds": 0}, "structure_from_the_learned_potentials": {"cell_angstrom": [10.5, 10.5, 29.0], "elements": "Si O O Si O O Si O O O O O O O O O O O Si Si O Si O O O O Si Si O O Si O O Si Si O Si O Si Si O O O O Si Si O O O O O O O Si Si O O O Si Si Si O O Si O O O Si O O O Si O Hf Hf O Hf O O O Hf O O Hf O O O O O O Hf Hf Hf O O O O Hf O Hf Hf O O Hf Hf O O Hf O Hf Hf O Hf O Hf O Hf O O O O O Hf O O Hf O O O Hf O O O O O O O O O O O Hf O Hf Sn O O O O O O O Sn O O Sr Sn Sn Sn Sn O Sr O O O O", "tags": "1101100101110010011011110110010001000101000001111001001000110110100010101112221221122122211212112222111212211222211211112211221211212112212211121111111111111111111111", "positions_angstrom": [[4.407, 9.721, 11.411], [3.517, 6.838, 9.522], [6.627, 9.704, 5.269], [10.133, 0.88, 11.125], [7.486, 6.266, 12.087], [6.718, 4.893, 7.463], [4.509, 2.993, 8.176], [5.897, 2.898, 9.003], [7.6, 8.615, 7.561], [0.716, 0.856, 12.365], [5.044, 5.742, 11.306], [7.332, 9.784, 9.853], [5.556, 5.339, 5.126], [1.045, 4.351, 5.787], [4.196, 9.92, 9.805], [8.348, 3.036, 8.126], [1.243, 9.675, 5.4], [0.442, 4.925, 10.167], [0.794, 6.322, 10.911], [0.204, 8.68, 6.177], [4.166, 8.143, 11.73], [7.493, 10.02, 11.454], [5.916, 10.184, 11.916], [1.028, 7.644, 10.003], [4.457, 6.346, 7.246], [8.574, 0.721, 11.662], [3.744, 6.727, 11.101], [7.862, 9.688, 6.346], [9.864, 2.401, 6.09], [2.297, 6.149, 11.68], [4.021, 10.445, 8.286], [7.293, 3.114, 5.678], [2.915, 6.08, 5.153], [0.899, 3.315, 9.793], [3.371, 5.82, 8.308], [4.822, 3.277, 6.597], [7.117, 3.914, 8.707], [10.47, 10.104, 10.148], [1.555, 5.878, 6.042], [6.583, 6.002, 10.785], [3.652, 4.265, 8.726], [3.831, 10.454, 5.165], [1.917, 5.953, 7.624], [3.85, 1.557, 8.375], [6.113, 4.17, 6.124], [2.023, 0.381, 13.248], [6.566, 7.262, 9.743], [2.159, 3.026, 10.68], [2.576, 1.687, 14.1], [1.891, 1.73, 6.018], [5.171, 9.845, 7.304], [4.56, 0.46, 15.948], [8.015, 0.734, 6.835], [0.844, 2.901, 6.523], [8.698, 7.235, 12.562], [9.223, 9.119, 5.668], [2.683, 10.059, 7.45], [0.941, 3.118, 8.136], [10.491, 8.696, 9.347], [7.592, 8.364, 9.134], [2.395, 0.167, 5.964], [2.678, 8.714, 17.22], [10.142, 6.704, 12.008], [8.362, 2.306, 6.656], [3.276, 10.491, 12.272], [4.749, 7.971, 5.247], [0.517, 7.113, 5.785], [4.431, 6.442, 5.631], [9.089, 7.882, 9.51], [0.293, 8.938, 7.784], [10.202, 2.288, 10.336], [5.069, 9.499, 5.705], [5.1, 5.745, 18.187], [6.147, 2.162, 19.643], [0.989, 9.255, 16.146], [3.73, 9.138, 22.055], [4.848, 7.39, 22.343], [6.213, 0.387, 23.816], [10.342, 7.301, 20.155], [3.729, 5.644, 22.055], [4.845, 0.389, 22.341], [2.617, 4.214, 19.857], [2.666, 10.27, 19.418], [7.511, 9.133, 23.444], [3.73, 2.141, 22.053], [2.859, 5.704, 14.916], [8.981, 5.636, 22.055], [6.257, 2.133, 21.857], [8.655, 0.383, 23.866], [4.319, 2.013, 18.495], [9.161, 7.166, 18.35], [2.263, 9.137, 23.448], [1.235, 5.584, 19.734], [3.406, 3.891, 23.867], [1.826, 0.702, 16.904], [10.34, 4.074, 20.199], [8.655, 3.882, 23.865], [4.845, 3.892, 22.341], [8.66, 7.385, 23.872], [7.508, 2.132, 23.442], [3.843, 7.411, 18.428], [6.52, 1.971, 14.659], [10.443, 5.503, 18.068], [2.26, 2.139, 23.443], [1.359, 5.469, 16.156], [0.964, 3.89, 23.817], [8.982, 9.133, 22.054], [1.188, 9.046, 19.816], [2.414, 7.377, 19.834], [10.099, 7.385, 22.347], [10.095, 3.884, 22.342], [1.011, 9.128, 21.864], [7.51, 5.634, 23.444], [6.894, 4.939, 15.281], [6.331, 9.16, 19.754], [3.412, 7.392, 23.874], [0.588, 2.312, 16.335], [5.114, 7.382, 20.181], [7.606, 0.144, 19.102], [5.33, 0.386, 20.294], [6.259, 9.131, 21.86], [6.218, 7.385, 23.817], [3.805, 4.047, 18.232], [1.949, 3.435, 17.306], [6.214, 3.888, 23.815], [2.26, 5.64, 23.447], [7.642, 7.528, 19.668], [1.007, 2.133, 21.859], [5.137, 3.924, 20.038], [9.032, 3.838, 18.627], [6.258, 5.635, 21.859], [9.918, 0.332, 16.321], [1.008, 5.633, 21.861], [7.606, 3.812, 20.056], [10.4, 8.966, 18.138], [3.406, 0.391, 23.866], [8.98, 2.132, 22.051], [8.752, 7.171, 14.165], [0.969, 7.384, 23.822], [0.964, 0.389, 23.817], [10.37, 0.154, 20.147], [6.509, 5.623, 19.706], [0.768, 3.864, 15.033], [10.096, 0.384, 22.342], [4.774, 5.204, 14.918], [1.544, 9.747, 14.298], [4.46, 3.705, 13.636], [7.191, 2.601, 17.919], [7.896, 5.51, 18.149], [0.532, 7.293, 16.033], [7.324, 4.769, 10.045], [5.055, 9.114, 18.197], [9.39, 0.283, 18.296], [2.612, 5.846, 17.773], [4.706, 3.65, 16.295], [2.11, 3.847, 12.894], [4.505, 2.068, 14.855], [7.345, 6.907, 15.48], [3.655, 0.114, 17.654], [7.306, 3.106, 15.993], [5.425, 7.082, 15.1], [1.721, 2.007, 19.666], [8.225, 8.735, 12.145], [8.08, 7.993, 16.886], [9.19, 3.403, 16.45], [10.193, 2.124, 18.301]]}, "structure_after_r2SCAN": {"cell_angstrom": [10.5, 10.5, 29.0], "elements": "Si O O Si O O Si O O O O O O O O O O O Si Si O Si O O O O Si Si O O Si O O Si Si O Si O Si Si O O O O Si Si O O O O O O O Si Si O O O Si Si Si O O Si O O O Si O O O Si O Hf Hf O Hf O O O Hf O O Hf O O O O O O Hf Hf Hf O O O O Hf O Hf Hf O O Hf Hf O O Hf O Hf Hf O Hf O Hf O Hf O O O O O Hf O O Hf O O O Hf O O O O O O O O O O O Hf O Hf Sn O O O O O O O Sn O O Sr Sn Sn Sn Sn O Sr O O O O", "tags": "1101100101110010011011110110010001000101000001111001001000110110100010101112221221122122211212112222111212211222211211112211221211212112212211121111111111111111111111", "positions_angstrom": [[4.551, 9.715, 11.362], [3.56, 6.815, 9.54], [6.627, 9.704, 5.269], [10.228, 0.78, 11.1], [7.513, 6.217, 12.127], [6.718, 4.893, 7.463], [4.509, 2.993, 8.176], [5.893, 2.909, 9.009], [7.6, 8.615, 7.561], [0.871, 0.712, 12.283], [5.076, 5.744, 11.355], [7.47, 9.743, 9.879], [5.556, 5.339, 5.126], [1.045, 4.351, 5.787], [4.299, 9.889, 9.772], [8.348, 3.036, 8.126], [1.243, 9.675, 5.4], [0.564, 4.808, 10.237], [0.855, 6.231, 10.946], [0.204, 8.68, 6.177], [4.184, 8.178, 11.725], [7.631, 9.943, 11.484], [6.047, 10.123, 11.92], [1.052, 7.53, 9.987], [4.457, 6.346, 7.246], [8.711, 0.632, 11.721], [3.783, 6.744, 11.121], [7.862, 9.688, 6.346], [9.864, 2.401, 6.09], [2.366, 6.119, 11.704], [4.021, 10.445, 8.286], [7.293, 3.114, 5.678], [2.915, 6.08, 5.153], [0.945, 3.21, 9.776], [3.371, 5.82, 8.308], [4.822, 3.277, 6.597], [7.117, 3.914, 8.707], [10.523, 9.994, 10.136], [1.555, 5.878, 6.042], [6.621, 5.994, 10.81], [3.652, 4.265, 8.726], [3.831, 10.454, 5.165], [1.917, 5.953, 7.624], [3.85, 1.557, 8.375], [6.113, 4.17, 6.124], [2.194, 0.24, 13.108], [6.591, 7.262, 9.78], [2.256, 2.804, 10.522], [2.584, 1.466, 14.158], [1.891, 1.73, 6.018], [5.171, 9.845, 7.304], [4.887, -0.041, 15.368], [8.015, 0.734, 6.835], [0.844, 2.901, 6.523], [8.764, 7.144, 12.614], [9.223, 9.119, 5.668], [2.683, 10.059, 7.45], [0.941, 3.118, 8.136], [10.523, 8.591, 9.333], [7.636, 8.329, 9.129], [2.395, 0.167, 5.964], [3.269, 8.275, 16.831], [10.179, 6.605, 12.002], [8.362, 2.306, 6.656], [3.546, 10.674, 12.184], [4.749, 7.971, 5.247], [0.517, 7.113, 5.785], [4.431, 6.442, 5.631], [9.12, 7.777, 9.458], [0.293, 8.938, 7.784], [10.25, 2.195, 10.324], [5.069, 9.499, 5.705], [5.776, 5.207, 17.829], [6.834, 1.641, 19.173], [1.561, 8.863, 15.773], [4.43, 8.669, 21.579], [5.547, 6.921, 21.868], [6.912, -0.082, 23.34], [11.048, 6.859, 19.71], [4.428, 5.174, 21.579], [5.545, -0.08, 21.865], [3.279, 3.734, 19.459], [3.374, 9.859, 19.065], [8.21, 8.663, 22.968], [4.43, 1.672, 21.577], [3.421, 5.376, 14.465], [9.68, 5.167, 21.579], [6.956, 1.664, 21.381], [9.355, -0.086, 23.39], [4.998, 1.526, 18.024], [9.832, 6.802, 18.023], [2.962, 8.668, 22.972], [1.934, 5.13, 19.286], [4.106, 3.422, 23.391], [2.373, 0.244, 16.663], [11.025, 3.626, 19.7], [9.354, 3.412, 23.389], [5.544, 3.422, 21.865], [9.359, 6.916, 23.396], [8.207, 1.663, 22.966], [4.562, 6.944, 17.893], [7.014, 1.552, 14.343], [11.068, 5.118, 17.635], [2.959, 1.67, 22.967], [1.931, 5.169, 15.779], [1.663, 3.42, 23.341], [9.681, 8.663, 21.579], [1.923, 8.605, 19.345], [3.114, 6.927, 19.328], [10.799, 6.915, 21.871], [10.795, 3.415, 21.866], [1.71, 8.659, 21.388], [8.21, 5.164, 22.968], [7.339, 4.653, 14.905], [7.054, 8.697, 19.226], [4.111, 6.922, 23.398], [1.251, 1.931, 15.805], [5.809, 6.96, 19.661], [8.255, -0.172, 18.678], [6.023, -0.121, 19.814], [6.958, 8.662, 21.384], [6.918, 6.916, 23.342], [4.469, 3.574, 17.868], [2.537, 3.013, 16.892], [6.913, 3.418, 23.34], [2.959, 5.17, 22.971], [8.362, 6.968, 19.412], [1.706, 1.664, 21.383], [5.827, 3.404, 19.622], [9.716, 3.43, 18.109], [6.957, 5.165, 21.383], [10.525, -0.099, 15.872], [1.707, 5.164, 21.386], [8.332, 3.434, 19.554], [11.022, 8.535, 17.721], [4.105, -0.079, 23.39], [9.679, 1.663, 21.576], [8.872, 7.079, 14.202], [1.668, 6.915, 23.346], [1.664, -0.08, 23.341], [11.05, -0.294, 19.669], [7.181, 5.163, 19.314], [1.261, 3.676, 14.669], [10.795, -0.086, 21.866], [5.287, 4.828, 14.574], [1.922, 9.366, 13.89], [4.92, 3.255, 13.297], [7.755, 2.28, 17.424], [8.511, 5.177, 17.546], [1.03, 6.93, 15.639], [7.338, 4.763, 10.048], [5.701, 8.712, 17.714], [10.03, -0.131, 17.844], [3.292, 5.365, 17.346], [5.213, 3.252, 15.904], [2.587, 3.645, 12.623], [5.006, 1.698, 14.543], [7.658, 6.579, 15.588], [4.262, -0.34, 17.243], [7.902, 2.8, 15.507], [5.709, 6.649, 15.297], [2.3, 1.556, 19.152], [8.331, 8.642, 12.152], [8.387, 7.759, 16.938], [9.785, 2.986, 15.948], [10.762, 1.716, 17.824]]}, "run_times": ["melt and quench of 2 cells with the learned potential PET-MAD, 64 runs (166 atoms): 2,169 to 5,450 s each on 4 vCPUs (AMD EPYC, Intel Xeon).", "r²SCAN relaxation, 127 runs (166 atoms): 110 to 1,096 s each on 16 vCPUs (AMD EPYC, Intel Xeon).", "HSE06 single point, 4 runs (166 atoms): 696 to 1,161 s each on 16 vCPUs (Intel Xeon)."]}